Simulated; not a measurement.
{"formula": "Zr5Zn4Si4", "space_group": "I4/m", "property": "relaxed structure and formation energy", "method": {"name": "r²SCAN", "program": "dft", "known_error": "On alloys and other crystals with few anions or none in our tests, it missed measured formation enthalpies by 0.05 eV per atom and volumes by 1.5% on average. Its competing phases and elements may have used any of our builds. Put on one zero, their energies agreed within 0.13 meV per atom in nine of ten, but about one magnetic run in fifty ended in another state."}, "notes": ["A learned potential took the relaxation's first steps, and DFT finished it. No distortion of lower symmetry was looked for, except any that an order of spins or orbitals brings, so the crystal may be unstable against one.", "The hull is built from a list of measured and predicted phases of these elements, in the same method. Most of those were relaxed by a learned potential and then loosely by DFT, which in a few left the potential's cell as it was.", "In our tests the cohesive energies of 22 transition metals missed by 0.4 eV per atom on average, and a compound carries its elements' errors in proportion.", "The states at the Fermi level are averaged over about 0.1 eV.", "A label such as Zr1 counts that element's sites, in the structure's order.", "The formation energy is relative to ω-Zr (lower in r²SCAN than its usual form), hcp Zn and diamond Si.", "Our list of phases has no other structure of this formula, so none was compared.", "The relaxed crystal is itself among the listed phases, one from the Materials Project."], "structure": {"cell": {"a": 10.776, "c": 3.799}, "sites": [["Zr", "2a", 0, 0, 0], ["Zr", "8h", 0.2988, 0.3708, 0], ["Zn", "8h", 0.1042, 0.5855, 0], ["Si", "8h", 0.0595, 0.2452, 0]], "relaxed_in": "r²SCAN", "before_relaxation": {"source": "a calculated one from the Alexandria database", "space_group": "I4/m", "cell": {"a": 10.833, "c": 3.82}, "sites": [["Zr", "2a", 0, 0, 0], ["Zr", "8h", 0.2989, 0.3711, 0], ["Zn", "8h", 0.105, 0.5868, 0], ["Si", "8h", 0.0599, 0.2437, 0]]}}, "values": {"formation_energy_eV_per_atom": -0.638, "energy_above_hull_meV_per_atom": 82, "cohesive_energy_eV_per_atom": 4.72, "band_gap_eV": 0.0, "states_at_fermi_level_per_eV_per_atom": 0.32, "unenhanced_sommerfeld_coefficient_mJ_per_K2_per_mol_of_atoms": 0.76, "density_g_per_cm3": 6.25, "volume_Å3_per_atom": 16.97, "magnetic_order": "none", "dimensions_of_bonding": 3, "is_polar": false, "nearest_neighbours_Å": {"Zn–Si": 2.51, "Zr–Si": 2.72}, "neighbours": {"Zr1": "4 Si at 2.72 Å and 10 Zr (8 at 3.20 and 2 at 3.80 Å)", "Zr2": "5 Si (2 at 2.74, 2 at 2.82 and 1 at 2.91 Å), 4 Zn (2 at 2.99, 1 at 3.12 and 1 at 3.13 Å) and 6 Zr (2 at 3.20, 2 at 3.39 and 2 at 3.64 Å)", "Zn": "3 Si (2 at 2.51 and 1 at 2.54 Å), 5 Zn (4 at 2.80 and 1 at 2.91 Å) and 4 Zr (2 at 2.99, 1 at 3.12 and 1 at 3.13 Å) [distorted cuboctahedron]", "Si": "3 Zn (2 at 2.51 and 1 at 2.54 Å) and 6 Zr at 2.72 to 2.91 Å"}, "shortest_distances_of_other_pairs_Å": {"Si–Si": 3.8}, "lowest_mixture_of_other_formulas": [{"formula": "ZrSi", "space_group": "Cmcm", "share_of_atoms": 0.548, "formation_energy_eV_per_atom": -0.98, "structure_is_from": "the Materials Project"}, {"formula": "Zr6Zn23Si", "space_group": "Fm-3m", "share_of_atoms": 0.401, "formation_energy_eV_per_atom": -0.339, "structure_is_from": "the Materials Project"}, {"formula": "Zr3Si2", "space_group": "P4/mbm", "share_of_atoms": 0.05, "formation_energy_eV_per_atom": -0.928, "structure_is_from": "the Materials Project"}], "energy_above_that_mixture_meV_per_atom": 82}, "notes_on_the_results": {"notes": ["No lower state came from starting with parallel spins."]}, "run_times": {"relaxation_and_ground_state": ["The learned potential PET-MAD, first guess at the structure, which DFT may not use (13 atoms): 10 s on 4 vCPUs (Intel Xeon).", "r²SCAN single point, 4 runs (13 atoms): from 11 s (160 k-points, light settings) to 17 s (160 k-points, spin-polarised, light settings) on 4 vCPUs (AMD EPYC), summing to 56 s.", "r²SCAN single point (13 atoms, 648 k-points): 9 s on 16 vCPUs (AMD EPYC).", "r²SCAN relaxation (13 atoms, 180 k-points, 5 steps): 10 s on 16 vCPUs (AMD EPYC).", "r²SCAN single point with band energies (13 atoms, 192 k-points, bands at 166 k-points): 15 s on 16 vCPUs (AMD EPYC).", "Together these used 13 vCPU-minutes."]}}